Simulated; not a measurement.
{"formula": "CoFeBrCl4", "space_group": "C2/m", "property": "relaxed structure and formation energy", "method": {"name": "r²SCAN+U+rVV10 (U = 2.3 eV on Co and 2.5 eV on Fe)", "program": "dft", "known_error": "On oxides and halides with a U in our tests, it missed measured formation enthalpies by 0.03 eV per atom and volumes by 2% on average. Its competing phases and elements may have used any of our builds. Put on one zero, their energies agreed within 0.13 meV per atom in nine of ten, but about one magnetic run in fifty ended in another state."}, "notes": ["DFT took every step of the relaxation. No distortion of lower symmetry was looked for, except any that an order of spins or orbitals brings, so the crystal may be unstable against one.", "The hull is built from a list of measured and predicted phases of these elements, in the same method. Most of those were relaxed by a learned potential and then loosely by DFT, which in a few left the potential's cell as it was.", "The energies of the metals with a U, and of O₂, F₂ and Cl₂, each have a shift that is fitted to measured formation enthalpies.", "A label such as Cl1 counts that element's sites, in the structure's order.", "Our list of phases has no other structure of this formula, so none was compared.", "Its gap is called direct or indirect in the zone of the magnetic cell, which is twice as large as the crystal's primitive cell and folds its bands.", "In our tests on five chlorides and bromides, the gap in r²SCAN with a U was up to 1.5 eV too narrow.", "r²SCAN+U+rVV10 can choose the wrong magnetic order, or give one to a crystal that really has none."], "caution": "Some of these results are doubtful; see the notes after them.", "values": {"formation_energy_eV_per_atom": -0.872, "energy_above_hull_meV_per_atom": 109, "band_gap_eV": 1.64, "gap_is_direct": false, "least_direct_gap_eV": 1.67, "density_g_per_cm3": 2.79, "volume_Å3_per_atom": 28.6, "magnetic_order": "antiferromagnetic", "kind_of_order_is_decided_in_this_method": true, "net_moment_μB_per_formula_unit": 0.0, "dimensions_of_bonding": 2, "is_polar": false, "nearest_neighbours_Å": {"Fe–Cl": 2.14, "Co–Cl": 2.38, "Co–Br": 2.4}, "neighbours": {"Co": "3 Cl (2 at 2.38 and 1 at 2.41 Å) and 2 Br at 2.40 and 2.62 Å [CoCl₃Br₂ trigonal bipyramid]", "Fe": "4 Cl (1 at 2.14 and 3 at 2.24 Å) [FeCl₄ tetrahedron, angles 104 to 113°]", "Br": "2 Co at 2.40 and 2.62 Å (93° apart)", "Cl1": "1 Fe at 2.14 Å", "Cl2": "1 Fe at 2.24 Å and 1 Co at 2.41 Å (Fe–Cl–Co 122°)", "Cl3": "1 Fe at 2.24 Å and 1 Co at 2.38 Å (Fe–Cl–Co 122°)"}, "shortest_distances_of_other_pairs_Å": {"Co–Co": 3.63}, "lowest_mixture_of_other_formulas": [{"formula": "CoCl2", "space_group": "R-3m", "share_of_atoms": 0.429, "formation_energy_eV_per_atom": -1.06, "structure_is_from": "the Materials Project"}, {"formula": "FeCl3", "space_group": "R-3", "share_of_atoms": 0.381, "formation_energy_eV_per_atom": -1.054, "structure_is_from": "the Materials Project"}, {"formula": "FeBr3", "space_group": "R-3", "share_of_atoms": 0.191, "formation_energy_eV_per_atom": -0.658, "structure_is_from": "the Materials Project"}], "energy_above_that_mixture_meV_per_atom": 109, "lower_form_from_a_second_start": {"space_group": "C2/m", "cell": {"a": 11.512, "b": 7.163, "c": 9.782, "beta": 110.93}, "sites": [["Co", "4i", -0.015, 0, 0.1576], ["Fe", "4i", 0.4092, 0, 0.6878], ["Br", "4i", 0.1662, 0, 0.0883], ["Cl", "4i", 0.3398, 0, 0.8651], ["Cl", "4i", 0.2655, 0, 0.4733], ["Cl", "8j", -0.0374, 0.2505, 0.2942]]}}, "structure": {"cell": {"a": 11.778, "b": 7.321, "c": 10.967, "beta": 122.14}, "sites": [["Co", "4i", 0.0825, 0, 0.1948], ["Fe", "4i", 0.3583, 0, 0.6264], ["Br", "4i", 0.161, 0, 0.0328], ["Cl", "4i", 0.1832, 0, 0.6386], ["Cl", "4i", 0.3104, 0, 0.3993], ["Cl", "8j", 0.0085, 0.2587, 0.266]], "relaxed_in": "r²SCAN+U+rVV10 (U = 2.3 eV on Co and 2.5 eV on Fe)", "before_relaxation": {"source": "a calculated one from the Alexandria database", "space_group": "C2/m", "cell": {"a": 13.086, "b": 7.431, "c": 11.382, "beta": 124.62}, "sites": [["Co", "4i", 0.0788, 0, 0.1976], ["Fe", "4i", 0.3469, 0, 0.636], ["Br", "4i", 0.147, 0, 0.0455], ["Cl", "4i", 0.1946, 0, 0.6567], ["Cl", "4i", 0.2925, 0, 0.4108], ["Cl", "8j", 0.0198, 0.2622, 0.2519]]}}, "notes_on_the_results": {"notes": ["Through its 2 Br and 3 Cl, Co shares an edge with 1 Co, and corners with 3 Fe. Through its 4 Cl, Fe shares corners with 3 Co.", "The strongest bonds, judged by their lengths, form layers, and the shortest contact between those is Cl–Cl at 3.51 Å.", "Started from a learned potential's guess instead, DFT relaxes the crystal into another form, with space group C2/m and 26.91 Å³ per atom, which is 20 meV per atom lower, and which the energy above the hull doesn't count. That form is antiferromagnetic, with moments of up to 3.85 μB within atomic spheres.", "Neighbours in that form: Co has 2 Cl at 2.31 Å and 2 Br at 2.41 Å [CoCl₂Br₂ tetrahedron, angles 96 to 117°]. Fe has 4 Cl (1 at 2.15, 1 at 2.16 and 2 at 2.28 Å) [FeCl₄ tetrahedron, angles 103 to 114°]. Br has 2 Co at 2.41 Å (84° apart). Cl1 has 1 Fe at 2.15 Å. Cl2 has 1 Fe at 2.16 Å. Cl3 has 1 Fe at 2.28 Å and 1 Co at 2.31 Å (Fe–Cl–Co 117°). The shortest Co–Co distance is 3.22 Å and Co–Fe 3.91 Å.", "In that form the strongest bonds, judged by their lengths, form chains, and the shortest contact between those is Br–Cl at 3.45 Å.", "The other values and the later notes are of the crystal, and not of that form.", "The formation energy is relative to Co's fitted energy, Fe's fitted energy, solid Br₂ and Cl₂'s fitted energy.", "Occupations of the d shells' natural orbitals, out of 1 for each spin, with U = 2.3 eV on Co and 2.5 eV on Fe: Co, majority 1.00 × 3, 0.99 × 2 and minority 1.00, 0.99, 0.17, 0.09, 0.07; Fe, majority 1.00 × 2, 0.99 × 3 and minority 0.25 × 3, 0.13 × 2.", "The electrons with a U may settle in several states, and this is the lowest that a search found in this cell."]}, "run_times": {"relaxation_and_ground_state": ["The learned potential PET-OMat, first guess at the structure, which DFT may not use (14 atoms): 11 s on 4 vCPUs (AMD EPYC).", "r²SCAN+U+rVV10 single point, 23 runs (14 atoms): from 20 s (24 k-points, light settings) to 59 s (24 k-points, spin-polarised, light settings) on 4 vCPUs (Intel Xeon), summing to 15 min.", "r²SCAN+U+rVV10 single point, 52 runs (spin-polarised): from 5 s (28 atoms, 8 k-points, light settings) to 28 s (28 atoms, 30 k-points, light settings) on 16 vCPUs, summing to 13 min.", "r²SCAN+U+rVV10 search for the lowest filling of the orbitals, 4 runs (spin-polarised, light settings): from 2.5 min (28 atoms, 6 k-points) to 10 min (14 atoms, 9 k-points) on 4 vCPUs (Intel Xeon), summing to 19 min.", "r²SCAN+U+rVV10 relaxation, 13 runs (spin-polarised): from 11 s (14 atoms, 108 k-points, 2 steps) to 73 s (14 atoms, 24 k-points, 11 steps) on 16 vCPUs, summing to 6.1 min.", "r²SCAN+U+rVV10 single point with band energies, 2 runs (28 atoms, 48 k-points, spin-polarised): 87 s (bands at 49 k-points) and 1.9 min (bands at 50 k-points) on 16 vCPUs (Intel Xeon).", "Together these used 8.2 vCPU-hours."]}}